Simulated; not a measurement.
{"formula": "BaEuMgSb2", "space_group": "Cmc2_1", "property": "band gap", "method": {"name": "HSE06, without phonons or spin–orbit coupling", "program": "our DFT code", "known_error": "In our tests on three rock-salt chalcogenides of divalent europium, HSE06's gap was 1 to 1.5 eV narrower than the measured one, and we have no test on its other compounds."}, "notes": ["The least direct gap is taken within one spin.", "With divalent europium this gap depends on the code: VASP's is usually about 0.3 eV narrower than our DFT code's.", "HSE06's band edges were sought on its k-mesh, at points where the ground state's bands lie at or near their edges, and where its own levels pointed to a narrower gap. So a place that symmetry doesn't fix is usually taken from those bands, and is only rough.", "HSE06 with spin–orbit coupling isn't set up here for magnets.", "Spin–orbit coupling, which is left out, may change this gap.", "Coordinates of k are in the reciprocal axes of the conventional cell.", "The remaining notes are on the crystal's structure and ground state.", "r²SCAN can make the volume of a compound of divalent Eu 5% too small."], "caution": "The crystal's structure or ground state is in some doubt; see the notes after the results.", "values": {"band_gap_eV": 0.35, "gap_type": "indirect", "valence_top_at": "near k = (0.07, 0.11, 0)", "conduction_bottom_at": "zone-boundary point k = (0, 1, 0)", "least_direct_gap_eV": 0.57, "least_direct_gap_at": "zone-boundary point k = (0, 1, 0)", "band_gap_with_spin_orbit_eV": null}, "structure": {"cell": {"a": 4.847, "b": 18.646, "c": 7.536}, "sites": [["Ba", "4a", 0, 0.1996, 0], ["Eu", "4a", 0, 0.0205, 0.2868], ["Mg", "4a", 0, 0.4069, 0.1206], ["Sb", "4a", 0, 0.1639, 0.5281], ["Sb", "4a", 0, 0.4405, 0.504]], "relaxed_in": "r²SCAN+rVV10", "starting_structure": "a calculated one from the Open Quantum Materials Database"}, "ground_state": {"method": "r²SCAN+rVV10", "program": "our DFT code", "energy_above_hull_meV_per_atom": 0, "band_gap_eV": 0.0, "band_gap_with_spin_orbit_eV": 0.0, "magnetic_order": "ferromagnetic", "kind_of_order_is_decided_in_this_method": false}, "notes_on_the_results": {"notes": ["Both edges belong to the majority spin.", "The remaining notes are on the crystal's structure and ground state.", "The magnetic order is undecided, since the lowest states are too close to rank with confidence.", "r²SCAN puts europium's filled 4f states too high, which often closes a gap, and then makes its magnetic order unreliable. In that functional the crystal's electrons nearly fill whole bands, so the real one may well be a semiconductor.", "Spin–orbit coupling takes the ground state's density of states at the Fermi level from 0.10 to 0.62 per eV per atom. So large a change may come from a sharp peak, and is then unreliable.", "r²SCAN+rVV10 can choose the wrong magnetic order in a metal."]}, "run_times": {"this_property": ["Our DFT code, HSE06 single point with band energies, 2 runs (10 atoms, 48 k-points, spin-polarised): 2.3 min (bands at 3 k-points) and 3.0 min (bands at 4 k-points) on 16 vCPUs (Intel Xeon).", "Our DFT code, PBEsol+U single point (10 atoms, 6 k-points, spin-polarised): 12 s on 4 vCPUs (Intel Xeon).", "Our DFT code, HSE06 single point (10 atoms, 48 k-points, spin-polarised): 75 s on 16 vCPUs (Intel Xeon).", "Together these used 1.8 vCPU-hours."]}}